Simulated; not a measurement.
{"subject": "Diffusion of one Pt adatom on Au(111)", "series": ["Adatoms on Au(111), in which the adatom changes", "Pt adatoms on metals' close-packed faces, in which the substrate's metal changes"], "substrate": "The cell has Au₆₄ and one adatom, in 11.60 × 11.60 Å at 60°, and is 22.6 Å high. It was cut from the fcc crystal (a = 4.101 Å in r²SCAN+rVV10), with close-packed rows along x, and its lowest 32 atoms are held. The clean slab was relaxed in each semilocal method, also from one random shake, which found nothing lower by over 0.02 eV. No other reconstruction was tried, whatever the real face does.", "method": {"r²SCAN+rVV10": "Plane-wave PAW in the DFT code, with a cutoff of 570 eV (the middle of a smooth one), 3 × 3 k-points centred on Γ, Gaussian smearing of 0.15 eV extrapolated to zero, and a dipole correction. Sites and saddles were run without spin, unless a test of each found a lower magnetic state. Each site and saddle is converged to 0.03 eV/Å on DFT's own forces, and each saddle's DFT curvature along its path is negative or nearly zero, unless a doubt says otherwise. Forces had an SCF tolerance of 1e-6 eV an atom, which is looser than the default. Each energy had the default, and the program's search for lower electronic states.", "PBEsol": "Converged in the same way at its own lattice constant (-0.4%), with a cutoff of 420 eV. Its points began at r²SCAN+rVV10's, and it had no search of its own for other sites or paths.", "RPBE": "Converged in the same way at its own lattice constant (+2.4%), with a cutoff of 420 eV. Its points began at r²SCAN+rVV10's, and it had no search of its own for other sites or paths.", "search": "The learned potential PET-MAD-S v1.6.0, corrected to this case's 13 r²SCAN+rVV10 points, proposed the structures. From 6 unlike places it found 2 sites and traced 2 paths between sites, and 4 exchanges with one surface atom, of which DFT followed the lowest if it came within about 0.6 eV of the hops. Every energy here is DFT's, but which sites a saddle joins, and the stability of each point in other directions, rest on that corrected potential. An exchange that DFT didn't follow can still end far below the adatom's lowest site.", "left_out": "The energies have no zero-point or thermal part, and no spin–orbit coupling. The cell is neutral, and the surface has no defects but those named."}, "known_errors": ["Against 87 measured barriers on flat faces, mostly of metals, r²SCAN+rVV10's median error is 26% (0.08 eV), more often too high than too low, which misses our mark of 20%. Between cases that share an adatom or a substrate and differ by over 0.1 eV, it has the right order in 169 of 186 pairs, with a mean error of 47% of the mean difference. The measurements have errors too, and those of different laboratories sometimes differ severalfold. On the 67 that all three have, the median errors are 25% in r²SCAN+rVV10, 26% in PBEsol and 19% in RPBE.", "Against 26 measured adsorption energies of metal atoms, nearly all on metals, r²SCAN+rVV10's median error is 26% (0.53 eV; always guessing the measured median gives 15%), and it binds too strongly in 21. That misses our mark of 10%.", "A harder search from other starts, begun on another potential, was made for 24 random cases of this sort. It changed none of 31 barriers by over 0.03 eV, and 2 more had a value in only one of the searches. Rearranged structures are only met by chance, and it met one over 0.1 eV below the usual search's lowest in 1 of those cases. In one its lowest site was 1.6 eV (20%) higher.", "In 15 random cases on flat metals, two more layers with a finer k-mesh and more vacuum changed barriers by a mean of 0.01 eV (2% of their mean size) and at most 0.03 eV, and adsorption energies by a mean of 0.04 eV (1% or less of their mean size) and at most 0.14 eV. In 1 case the larger cell gave no barrier. In one more the two cells' lowest sites were unlike structures, 2.8 eV apart.", "In 11 random cases on flat metals, a wider cell changed barriers by a mean of 0.01 eV (3% of their mean size) and at most 0.07 eV, and adsorption energies by a mean of 0.04 eV (1% of their mean size) and at most 0.11 eV. In one more the two cells' lowest sites were unlike structures, 1.1 eV apart."], "meanings": "An adsorption energy is from the clean slab and the free atom, and is negative where the atom binds. A barrier for hopping is the highest saddle on the lowest route that was found from the adatom's lowest site to a copy of it, less that site's energy. A structure counts as rearranged, and not as a site, if an atom of the slab has left its place, or if the adatom lies over 2 Å below where it would touch the slab from above (by covalent radii).", "energies_eV": {"barrier for hopping, in the easiest direction": {"r²SCAN+rVV10": 0.168, "PBEsol": 0.173, "RPBE": 0.14}, "adsorption energy": {"r²SCAN+rVV10": -4.202, "PBEsol": -4.432, "RPBE": -3.318}}, "agreement_between_methods": ["The barrier for hopping spans 0.033 eV among these 3 methods, or 21% of their mean size.", "The adsorption energy spans 1.114 eV among these 3 methods, or 28% of their mean size.", "They agree on the sign of each energy that more than one of them gives."], "rates_per_second": {"about": "At 25, 100, 250 and 400 °C, for crossing one copy of that saddle from the site that its barrier counts from, by transition-state theory with no tunnelling or recrossing. Every method takes r²SCAN+rVV10's prefactors, which treat the adatom alone, on a held slab, as a quantum harmonic oscillator. The prefactors haven't been checked against measurements, and an error of 0.1 eV in a barrier changes a rate 49-fold at 25 °C and 5.6-fold at 400 °C.", "hopping, in the easiest direction": {"prefactor": "2.3e12, 2.3e12, 2.3e12, 2.3e12 (from vibrations of 2.6, 2.6 and 4.0 THz at the site, and 3.0 and 3.9 THz across the saddle)", "note": "The barrier is under 3 kT from 400 °C in r²SCAN+rVV10, PBEsol and RPBE. The motion is then no longer by separate hops, and the rate is only a scale.", "r²SCAN+rVV10": "3.3e9, 1.2e10, 5.5e10, 1.2e11", "PBEsol": "2.7e9, 1.0e10, 4.9e10, 1.1e11", "RPBE": "9.8e9, 2.9e10, 1.0e11, 2.0e11", "fastest_over_slowest": "3.6, 2.8, 2.1, 1.8"}}, "routes_in_r²SCAN+rVV10": {"barrier for hopping, in the easiest direction": "Routes of this height span the whole plane. On the corrected potential one of them has 2 moves, of 1.7 and 1.7 Å, and advances by (1.4, 2.5) Å."}, "sites_and_saddles_in_r²SCAN+rVV10": {"lowest site": {"place": "an fcc hollow (above no atom of the second layer)", "nearest_neighbours_A": "2 Au at 2.58, 1 Au at 2.59", "height_over_the_clean_slab's_outermost_atom_A": 1.79, "most_displaced_atom_of_the_slab": "Au, by 0.18 Å", "adatom's_Bader_charge_e": -0.15, "adatom's_Hirshfeld_moment_muB": 0.0, "change_in_the_work_function_eV": -0.12, "atoms_around_the_adatom_A": "Pt 0.00 0.00 0.00; Au 0.00 1.85 -1.80; Au 1.61 -0.93 -1.80; Au -1.61 -0.93 -1.80; Au 2.91 1.68 -1.81; Au 0.00 -3.37 -1.81; Au -2.92 1.68 -1.81"}, "saddle of the hop": {"energy_over_the_lowest_site_eV": 0.168, "place": "0.3 Å from a bridge", "nearest_neighbours_A": "2 Au at 2.56, 1 Au at 2.72", "height_over_the_clean_slab's_outermost_atom_A": 1.8, "most_displaced_atom_of_the_slab": "Au, by 0.26 Å", "adatom's_Bader_charge_e": -0.15, "adatom's_Hirshfeld_moment_muB": 0.0, "change_in_the_work_function_eV": -0.1, "adatom's_rough_share_of_the_motion_along_the_path": 0.67, "atoms_around_the_adatom_A": "Pt 0.00 0.00 0.00; Au 1.14 1.30 -1.89; Au -0.56 -1.64 -1.89; Au -1.87 1.08 -1.65; Au 2.36 -1.36 -1.70; Au -0.46 3.68 -1.81; Au -3.42 -1.44 -1.81; Au -0.44 0.25 -4.16"}, "other site 1": {"energy_over_the_lowest_site_eV": 0.128, "place": "an hcp hollow (above an atom of the second layer)", "nearest_neighbours_A": "2 Au at 2.59, 1 Au at 2.60", "height_over_the_clean_slab's_outermost_atom_A": 1.85, "most_displaced_atom_of_the_slab": "Au, by 0.16 Å", "adatom's_Bader_charge_e": -0.15, "adatom's_Hirshfeld_moment_muB": 0.0, "change_in_the_work_function_eV": -0.11, "atoms_around_the_adatom_A": "Pt 0.00 0.00 0.00; Au 1.58 0.91 -1.84; Au -1.59 0.91 -1.84; Au -0.01 -1.83 -1.84; Au 2.92 -1.69 -1.85; Au -0.01 3.37 -1.85; Au -2.93 -1.69 -1.84; Au 0.00 0.00 -4.19"}}, "clean_surface": {"work_function_eV": {"r²SCAN+rVV10": 5.18, "PBEsol": 5.23, "RPBE": 4.95}, "top_layer's_d_band_centre_from_the_Fermi_level_eV": {"r²SCAN+rVV10": {"Au": -3.71}}}, "free_atom": {"moment_muB": {"r²SCAN+rVV10": 2.0, "PBEsol": 2.0, "RPBE": 2.0}, "has_fractional_occupations_in": ["PBEsol"]}, "run_times": ["r²SCAN+rVV10 relaxation of a bulk metal in the DFT code (1 atoms): 8 s on 8 vCPUs (AMD EPYC).", "r²SCAN+rVV10 relaxation of a clean slab (64 atoms): 400 s on 16 vCPUs (AMD EPYC).", "search for sites and paths on the learned potential PET-MAD-S v1.6.0 (65 atoms): 191 s on 8 vCPUs (Intel Xeon).", "r²SCAN+rVV10 single points that steer the search in the DFT code, 4 runs (65 atoms): 280 to 590 s each on 16 vCPUs (AMD EPYC, Intel Xeon, Intel Xeon 6975P-C).", "search for sites and paths on the learned potential PET-MAD-S v1.6.0, corrected to the DFT points so far, 4 runs (65 atoms): 97 to 252 s each on 8 vCPUs (AMD EPYC, Intel Xeon).", "r²SCAN+rVV10 points that settle a minimum, and its search for lower states, in the DFT code, 2 runs (65 atoms): 651 to 740 s each on 16 vCPUs (AMD EPYC).", "r²SCAN+rVV10 points that settle a saddle, and its search for lower states, in the DFT code (65 atoms): 695 s on 16 vCPUs (AMD EPYC).", "r²SCAN+rVV10 single point of a clean slab, with the search for lower states, in the DFT code (64 atoms): 752 s on 16 vCPUs (Intel Xeon).", "r²SCAN+rVV10 states of a free atom in the DFT code (1 atoms): 323 s on 8 vCPUs (AMD EPYC).", "r²SCAN+rVV10 single points for the adatom's vibrations in the DFT code, 2 runs (65 atoms): 451 to 611 s each on 16 vCPUs (AMD EPYC 9755, Intel Xeon 6975P-C).", "PBEsol relaxation of a bulk metal in the DFT code (1 atoms): 7 s on 8 vCPUs (AMD EPYC).", "PBEsol relaxation of a clean slab, 2 runs (64 atoms): 18 to 185 s each on 16 vCPUs (AMD EPYC).", "PBEsol single point of a clean slab, with the search for lower states, in the DFT code (64 atoms): 193 s on 16 vCPUs (AMD EPYC).", "PBEsol states of a free atom in the DFT code (1 atoms): 16 s on 8 vCPUs (AMD EPYC).", "PBEsol points that settle a minimum, and its search for lower states, in the DFT code, 2 runs (65 atoms): 214 to 491 s each on 16 vCPUs (AMD EPYC, Intel Xeon).", "PBEsol points that settle a saddle, and its search for lower states, in the DFT code (65 atoms): 359 s on 16 vCPUs (Intel Xeon).", "RPBE relaxation of a bulk metal in the DFT code (1 atoms): 7 s on 8 vCPUs (AMD EPYC).", "RPBE relaxation of a clean slab, 2 runs (64 atoms): 19 to 195 s each on 16 vCPUs (AMD EPYC).", "RPBE single point of a clean slab, with the search for lower states, in the DFT code (64 atoms): 187 s on 16 vCPUs (AMD EPYC).", "RPBE states of a free atom in the DFT code (1 atoms): 24 s on 8 vCPUs (AMD EPYC).", "RPBE points that settle a minimum, and its search for lower states, in the DFT code, 2 runs (65 atoms): 481 to 486 s each on 16 vCPUs (Intel Xeon).", "RPBE points that settle a saddle, and its search for lower states, in the DFT code (65 atoms): 361 s on 16 vCPUs (AMD EPYC)."]}